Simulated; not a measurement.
{"formula": "Sr3ScP3", "space_group": "P2_1/c", "property": "point defect", "of": {"defect": "La on Sr's site", "site": ["Sr", "4e", 0.4008, 0.2336, 0.9201]}, "method": {"name": "HSE06 supercell at one k-point, with the atoms held where r²SCAN+rVV10 left them after a search in PBEsol, and corrected for its size", "program": "VASP 6.6.1, with our DFT code for the band gap and the permittivities, and pydefect 0.10.1 for the correction"}, "notes": ["VASP then ran HSE06 on four of the defect's structures and on the perfect cell, with the atoms held. Those are the states that were stable in r²SCAN or might become so, with any other spin that lay lowest in PBEsol but that neither of the two could hold, and the hybrid hasn't tested any other charge. The valence-band top is the perfect cell's highest level, moved by r²SCAN's step from its k-point to the true top, and the gap of 2.3 eV is HSE06's by our DFT code.", "Only the nearest neighbours are listed, so longer bonds may be left out.", "The remaining notes are on the crystal's structure and ground state.", "The gap in r²SCAN+rVV10 is typically 20 to 30% too narrow, by our tests."], "caution": "Some of these results are doubtful; see the notes after them.", "structure": {"cell": {"a": 8.717, "b": 7.664, "c": 12.157, "beta": 96.72}, "sites": [["Sr", "4e", 0.0901, 0.1666, 0.1269], ["Sr", "4e", 0.3125, 0.7356, 0.79], ["Sr", "4e", 0.4008, 0.2336, 0.9201], ["Sc", "4e", 0.1716, 0.5882, 0.0486], ["P", "4e", 0.0842, 0.0584, 0.3644], ["P", "4e", 0.2584, 0.6068, 0.5131], ["P", "4e", 0.3805, 0.0766, 0.6636]], "relaxed_in": "r²SCAN+rVV10", "starting_structure": "a calculated one from the Alexandria database"}, "values": {"host_band_gap_eV": 2.35, "stable_charges": [1, 0], "further_charges_may_be_stable": true, "transition_levels": [{"charges": "+1/0", "above_valence_band_eV": null, "below_conduction_band_eV": null}]}, "ground_state": {"method": "r²SCAN+rVV10", "program": "our DFT code", "energy_above_hull_meV_per_atom": 33, "magnetic_order": "none"}, "notes_on_the_results": {"notes": ["Charges from +1 to −1 were calculated, in a supercell of 56 atoms whose images lie 11.6 Å apart. There, at one mean-value k-point, away from Γ, VASP relaxed twelve defect structures with PBEsol, and then, with r²SCAN+rVV10, the best at each charge that the defect held. A relaxation stops, often at its first step in the second functional, once it is predicted to gain under 4 meV more in the first or 8 meV in the second, and that gain is counted. One that runs out of steps may have up to 50 meV left. The size correction (after Kumagai and Oba) uses a static permittivity of 13.9 to 14.9 by axis. Of three sites it is on the one that is lowest at a charge of +1, by 0.03 and 0.06 eV in PBEsol. Its other charges were started only there, and on another site its levels may differ.", "As the Fermi level rises through the gap, the defect's charge goes from +1 to 0. (+1/0) isn't settled: at a charge of 0, the study in r²SCAN, with self-interaction taken out, traps its electron, and the hybrid binds it less than that study does, and by under 0.6 eV if at all, on a structure from that study. It isn't known whether the defect can turn negative.", "Counting from the valence-band top, the study from r²SCAN+rVV10's energies, in the same gap, has (+1/0) at 1.96 eV. That study's energy at a charge of 0 isn't plain r²SCAN's, whose self-interaction tends to spread a carrier. The trapped electron's energy is taken from its orbital, as calculated in the same structure without that carrier. Not all of that study's levels are settled.", "At a charge of +1, it has 6 P at 3.01 to 3.35 Å, 1 Sr at 3.79 Å and 1 Sc at 3.83 Å, where Sr had 6 P at 3.14 to 3.47 Å, 1 Sr at 3.78 Å and 1 Sc at 3.81 Å.", "With self-interaction taken out, the study in r²SCAN traps an electron 0.38 eV from the conduction-band bottom, at a charge of 0. Methods can differ by half an eV or more on such a carrier, even on one structure.", "Where La has a partly filled d or f shell, its levels are less sure, since its structures and spins come from semilocal functionals, and a hybrid too can misplace such a shell. At a charge of −1 the extra electrons spread widely from each of the search's usual starting structures that settled in PBEsol, whose conduction band lies too low. So four distorted starting structures were relaxed again at a k-point where that band lies 0.10 eV higher. None gave a settled structure with those electrons localised in the gap. A DX centre isn't ruled out.", "These further numbers aren't settled. A state at a charge of 0 isn't counted, since a carrier is bound less than in r²SCAN with its self-interaction taken out. If it is counted, then by HSE06's own states, at +1, 0 and −1, (+1/0) lies 0.29 eV below the conduction-band bottom.", "No starting structure put a second electron into the first one's distortion, so a state with two may lie lower than any here, which would deepen its level or add one.", "The remaining notes are on the crystal's structure and ground state.", "The crystal lies 33 meV per atom above another structure of this formula, one built by analogy with a form of Sr₃InP₃, in space group Pnma."], "on_the_method": {"known_error": "Twenty donors' levels were 0.13 eV from measured ones on average, but the eight deeper than 0.1 eV were 0.3 off and the worst 1.2."}}, "run_times": {"this_property": ["Our DFT code, r²SCAN single point (28 atoms, 18 k-points): 25 s on 4 vCPUs (Intel Xeon).", "Our DFT code, r²SCAN single point (28 atoms, 48 k-points): 15 s on 16 vCPUs (AMD EPYC).", "Our DFT code, r²SCAN single point with band energies, 4 runs (28 atoms): from 14 s (18 k-points, bands at 24 k-points) to 28 s (18 k-points, bands at 58 k-points) on 16 vCPUs, summing to 77 s.", "Our DFT code, HSE06 single point with band energies (28 atoms, 12 k-points, bands at 3 k-points): 4.4 min on 32 vCPUs (Intel Xeon).", "Our DFT code, r²SCAN DFPT Γ-point phonons, permittivity and Born charges with their ground state (28 atoms, 18 k-points, further k-points of its own for the field's response): 5.0 min on 16 vCPUs (Intel Xeon).", "pydefect, finite-size charge corrections, 20 runs: 2 to 5 s each on 4 vCPUs, summing to 56 s.", "Its runs, timed or not, include those on the perfect crystal, and the semilocal search for the defect's structures."]}}